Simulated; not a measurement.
{"film": "amorphous In–Ga–Zn oxide (In:Ga:Zn = 5:1:6)", "defect": "one F in place of an O", "series": "F atoms in place of O in amorphous In–Ga–Zn oxide (In:Ga:Zn = 5:1:6), from site to site", "method": "Plane-wave PAW DFT in our DFT code, at the one k-point (¼, ¼, ¼) and at the film's own fixed lattice. r²SCAN found the structures, with the middle of a smooth cutoff at 330 eV in the searches and then at 540 eV. HSE06, DD-PBE0 and HISS are single points at those structures, at 510 eV. DD-PBE0 has 1/ε∞ = 0.256 of exact exchange, by the film's calculated ε∞, and HISS is a double range-separated hybrid. An even number of electrons was relaxed without spin, and then tested for a lower magnetic state in r²SCAN, but not in the hybrids. \"HSE06, relaxed\" is no single point, but has each structure converged again in HSE06. At each charge DFT relaxed starting structures about the site. Where a first round of those gave a form of the wanted sort, with an even number of electrons, a learned potential proposed more. The lowest form of that sort was taken, which needn't be the lowest in the cell. Where hops were searched, it then settled, step by step, into any lower minimum that it reaches with its charge kept, either over less than 0.2 eV or, if that minimum is no hop away, by a way no higher than its lowest hop. The film wasn't annealed about it. At +1 it's the ion F⁻ at the chosen O's site, or within 2.5 Å of it. At −1, r²SCAN searched for a form that traps two further electrons on metals, of which one lies within 4.2 Å of that site or of the ion. Where there is none, or the level (+1/−1) lies over the conduction edge, it's a shallow donor as far as this search shows, and any such trap is at most metastable. Its starts had the ion at or beside its site, so that form and level are for an ion that has had no time to diffuse away. Parting into a neutral vacancy and a distant ion is often lower, and is estimated apart, where both were calculated. That adds the vacancy's formation energy to that of the added ion that is its cell's lowest in r²SCAN, with no interaction or barrier. Charge 0 wasn't searched, since all three traps of one electron that we tested gave it to the band in a larger cell. A formation energy has the Fermi level at the same method's conduction edge, counts F from ½F₂ and O from ½O₂ at rest, and has Kumagai and Oba's correction for a charge's images. A level (q/q′) is the Fermi level at which those charges' lowest forms tie. Unless they say otherwise, levels are counted from the same method's conduction edge in the perfect cell, with its atoms at rest, so a positive one is in the band. The valence edge is that cell's highest filled level, and a level under it means that the holes would rather be in the band. Two charges' forms may lie at different places, and what is calculated from both then includes the energy of that move. The edges are from a 2×2×2 mesh through Γ. Electrons that spread over more than a quarter of the atoms are the band's, and give no value. Atoms' charges and spins, lengths and harmonic wavenumbers are r²SCAN's, the last with all but the defect's own atoms held. A free energy adds the ideal gases, those atoms' modes and an O₂'s spin states, less the chosen O's three modes for each O of the film that those atoms include or replace, and no other change in the film's vibrations or edges. To see whether the glass itself had relaxed, each of r²SCAN's forms was undone and relaxed, which can miss a gain. A form one hop away wasn't, and may include one. It's the end of a hop that was recorded, and others may end lower. In, Ga and Zn count as bonded to O, F or N within 2.65, 2.35 and 2.5 Å, and to Cl within 0.35 more. Two anions are bonded within 2.1 Å, or 2.3 with Cl. A metal's count of O leaves out an added O₂. Its bond to O is broken or made if it passes that length by 0.15 Å on both sides. Coordinates are in Å from the middle of the defect's anions, or from the O that has most of a lone hole, as are a form's distances to the chosen site and to other forms. The film's change leaves out any atom that is added or taken out, with its bonds.", "film's_making": "The film is modelled by 7 cubic, periodic and stoichiometric cells of 162 atoms, with no surface and no hydrogen of their own. A learned potential cooled each from a melt, at 10 K/ps from 1,900 to 700 K, at no pressure. 1 more of this film's cells was dropped for beginning to crystallise. r²SCAN relaxed the cells to zero pressure, though a cube keeps a shear stress of about 1 GPa, and aged them: it put a vacancy (neutral, and +2) or a proton at each O, or a hydride beside each metal atom, relaxed, undid that and relaxed again, and kept any form that was over 0.04 eV lower with no O–O or metal–metal bond. A wider search can still find lower ones. A sputtered or ALD film isn't made so, and its structure may differ.", "known_errors": "At 30 sites of ten such defects in three compositions, r²SCAN's search was repeated with up to twice the starts and other random shakes. Of their 55 forms, 51 kept their energy within 0.05 eV. The other four differed by 0.3 to 0.5 eV (20 to 35% of r²SCAN's mean gap), two each way, so a search can miss a lower form. The two that fell were among the five traps beside F or Cl, so the level (+1/−1) may well be too high, there by 0.15 eV. In cells four times as large, relaxed again in r²SCAN at the lower cutoff and with no new search, 55 formation energies moved by 0.13 eV, and 39 levels by 0.12 (root mean squares; both about 9% of that gap). Those of charged added O, of two holes and of two trapped electrons moved by up to 0.5. At the same structures, 16 r²SCAN levels differed in VASP by 0.04 eV, and 47 formation energies by 0.08 (root mean squares; 3 and 6% of that gap). From each method's conduction edge, 27 two-electron levels of added O, and of N, F or Cl in an O's place, lay on average 0.60 eV higher in r²SCAN than in the RPA with G₀W₀'s edge, and 0.42 higher in HSE06 (20 and 14% of G₀W₀'s gap). DD-PBE0's and HISS's differed from the RPA's by 2 and 4% of it (root mean squares).", "lab_check": "No energy or level of this defect in an amorphous film was compared with a measurement, so those and their trends with composition are unchecked. In crystals, the enthalpies of making ZnF₂ and GaF₃ from their metals' oxides and F₂, with O₂ given off, were compared with measured ones, at 298 K and with r²SCAN's harmonic modes. HSE06's were 2.5% off (0.05 eV for each F; a root mean square), within our bar of 0.2 eV, r²SCAN's and DD-PBE0's 3%, and HISS's 6%. In crystalline In₂O₃ and ZnO, r²SCAN's search found no form that traps further electrons. That agrees with measured films of In₂O₃ and (Mg,Zn)O, in which F is a shallow donor, though most of their F gives no carrier. HSE06's gap of amorphous InGaZnO₄ is 21% under measured ones, and DD-PBE0's and HISS's are 8 to 9% over.", "cell": {"atoms": "In30 Ga6 Zn36 O90", "side_Å": 12.75, "film's_density_g/cm³": 6.14}, "site": "cell 6, site 120 (In2Zn2), an O that was chosen at random, apart from its cell's others", "that_O_in_the_perfect_film": {"its_metals_(and_how_many_O_each_has)": "Zn at 1.99 Å (4 O), In at 2.05 Å (6 O), Zn at 2.12 Å (4 O), In at 2.31 Å (6 O)", "Bader_charge_e": -1.29, "electron's_potential_energy_over_the_mean_at_O_eV": 0.34, "atoms_within_3.5_Å_of_it_xyz": "O 0.00 0.00 0.00; Zn 0.32 -0.28 1.95; In -0.19 0.47 -1.98; Zn -2.01 0.29 0.62; In 1.88 -1.29 -0.33; O -1.53 -1.03 2.04; O 0.42 -2.79 -0.25; O 1.94 -1.32 1.83; O 1.94 -0.46 -2.28; O 1.24 2.18 -1.75; Zn -1.04 -2.67 1.09; O -1.86 1.92 -1.60; O -1.64 -1.41 -2.38; O 0.49 1.29 3.00; O -2.41 1.94 1.60"}, "cell's_gap_eV": {"r²SCAN": 1.11, "HSE06": 2.22, "DD-PBE0": 2.97, "HISS": 3.1, "HSE06, relaxed": 2.29}, "calculated_static_permittivity_in_the_correction": 13.6, "charges": [{"charge": "+1", "starting_structures": "22", "it_is": "a fluoride ion", "its_anions": [{"atom": "F", "its_metals_(and_how_many_O_each_has)": "Zn at 2.07 Å (3 O), In at 2.13 Å (5 O), In at 2.31 Å (5 O)", "Bader_charge_e": -0.79}], "from_the_chosen_site_Å": 0.29, "film's_change": {"furthest_move": "Zn by 0.60 Å", "move_over_0.5_Å": "1 Zn"}, "atoms_within_3.5_Å_xyz": "F 0.00 0.00 0.00; Zn 0.03 -0.45 2.02; In -0.48 0.29 -2.06; In 1.74 -1.48 -0.33; O 0.13 -2.81 -0.27; O 1.66 -1.42 1.81; O 0.93 2.00 -1.79; O 1.63 -0.63 -2.26; O -1.81 -1.08 1.98; Zn -2.82 0.21 0.93; O -2.10 1.76 -1.60; O 0.21 1.18 2.97; Zn -1.33 -2.78 1.09; O -1.87 -1.48 -2.34", "its_own_atoms'_wavenumbers_cm⁻¹": [418, 240, 160], "formation_energy_eV": {"r²SCAN": -1.63, "HSE06": -1.42, "DD-PBE0": -1.1, "HISS": -1.09, "HSE06, relaxed": -1.38}, "of_which_the_images'_correction_in_r²SCAN_eV": 0.12, "to_add_for_a_free_energy_eV": {"against": "1 bar of F₂ and 0.2 bar of O₂", "250 °C": -0.08}}, {"charge": "−1", "starting_structures": "45, of which 35 shared their charge with a band, or had no bond to hold it", "it_is": "a fluoride ion, with two electrons trapped near it", "its_anions": [{"atom": "F", "its_metals_(and_how_many_O_each_has)": "Zn at 2.03 Å (3 O), In at 2.13 Å (5 O), In at 2.26 Å (2 O)", "Bader_charge_e": -0.79}], "trapped_electrons": {"of_the_highest_filled_level": "In with 2 O has 33% (and gains 0.87 e)"}, "from_the_chosen_site_Å": 0.45, "film's_change": {"furthest_move": "In by 2.15 Å", "move_over_0.5_Å": "1 In, 4 Zn and 1 O", "bonds_broken": "4 In–O and 4 Zn–O", "bonds_made": "2 In–O and 5 Zn–O"}, "atoms_within_3.5_Å_xyz": "F 0.00 0.00 0.00; Zn -1.78 0.21 0.96; In 0.38 0.22 -2.09; In 1.96 0.30 1.08; O -1.15 -1.17 2.19; O -1.38 1.85 -1.63; O 1.00 -2.73 0.02; Zn -0.63 -2.73 1.02; O -1.10 -1.48 -2.42; O 1.60 2.06 -1.70; O -3.11 -0.34 -0.35; O -1.99 1.97 1.68; O 1.10 1.34 2.79; O 2.39 -0.49 -2.33; Zn -2.51 -2.07 -1.06; O 2.07 -1.42 2.37; Zn -0.23 2.60 2.28", "its_own_atoms'_wavenumbers_cm⁻¹": [388, 295, 161], "trapped_electrons'_Kohn–Sham_level_from_the_conduction_edge_eV": {"r²SCAN": 0.14, "HSE06": -0.25, "DD-PBE0": -0.91, "HISS": -0.56, "HSE06, relaxed": -0.42}, "formation_energy_eV": {"r²SCAN": 1.13, "HSE06": 1.04, "DD-PBE0": 0.74, "HISS": 0.95, "HSE06, relaxed": 1.0}, "of_which_the_images'_correction_in_r²SCAN_eV": 0.07, "to_add_for_a_free_energy_eV": {"against": "1 bar of F₂ and 0.2 bar of O₂"}}], "between_the_charges'_forms_in_r²SCAN_Å": {"+1 and −1": 0.7}, "levels_from_the_conduction_edge_eV": {"(+1/−1)": {"r²SCAN": 1.38, "HSE06": 1.23, "DD-PBE0": 0.92, "HISS": 1.02, "HSE06, relaxed": 1.19}}, "stablest_of_these_charges_at_the_conduction_edge,_before_any_hop": {"r²SCAN": "+1", "HSE06": "+1", "DD-PBE0": "+1", "HISS": "+1", "HSE06, relaxed": "+1"}, "those_methods_agree_on_it": true, "formation_energy_of_this_site's_bare_vacancy,_before_any_settling_elsewhere,_by_charge_eV": {"+2": {"r²SCAN": 3.2, "HSE06": 3.46, "DD-PBE0": 4.14, "HISS": 4.58, "HSE06, relaxed": 3.52}, "0": {"r²SCAN": 3.31, "HSE06": 2.99, "DD-PBE0": 3.02, "HISS": 3.41, "HSE06, relaxed": 2.98}}, "energy_of_filling_it_from_½F₂,_with_electrons_at_the_conduction_edge_eV": {"from charge 0 to +1": {"r²SCAN": -4.94, "HSE06": -4.41, "DD-PBE0": -4.12, "HISS": -4.5, "HSE06, relaxed": -4.36}, "from charge +2 to +1": {"r²SCAN": -4.83, "HSE06": -4.88, "DD-PBE0": -5.24, "HISS": -5.67, "HSE06, relaxed": -4.9}}, "if_it_parts_into_that_vacancy_and_a_distant_ion": {"added_ions_compared_in_this_cell": 2, "formation_energy_of_the_lowest_at_−1_eV": {"r²SCAN": -2.97, "HSE06": -2.99, "DD-PBE0": -3.34, "HISS": -3.73, "HSE06, relaxed": -3.01}, "its_sum_with_the_neutral_vacancy's_eV": {"r²SCAN": 0.34, "HSE06": 0.01, "DD-PBE0": -0.31, "HISS": -0.32, "HSE06, relaxed": -0.03}, "that_sum_over_the_searched_form_at_−1_eV": {"r²SCAN": -0.79, "HSE06": -1.03, "DD-PBE0": -1.05, "HISS": -1.26, "HSE06, relaxed": -1.03}, "level_(+1/−1)_with_that_sum,_from_the_conduction_edge_eV": {"r²SCAN": 0.98, "HSE06": 0.71, "DD-PBE0": 0.39, "HISS": 0.39, "HSE06, relaxed": 0.68}}, "notes": ["At charge −1, in r²SCAN and HSE06, the highest filled level lies over the conduction edge or within 0.3 eV of it, so in a larger cell the band may take its electrons.", "At charge −1, the film doesn't go back once the defect is undone, but in r²SCAN stays 1.28 eV over where it began.", "In r²SCAN, HSE06, DD-PBE0, HISS and relaxed HSE06 it's a shallow donor here, unless the ion can leave its site behind, and this form at −1 is at most metastable."], "note_on_the_runs": "A run of rough relaxations has up to four, with the time of all and the steps of the longest.", "run_times": ["rough r²SCAN relaxations of a search, in our DFT code, 28 runs (162 atoms): 92 to 1,418 s each on 4 vCPUs (AMD EPYC, Intel Xeon).", "relaxations with a learned potential, and not DFT (162 atoms): 6 s on one shared H100.", "r²SCAN relaxation and single point, in our DFT code, 4 runs (162 atoms): 139 to 205 s each on 8 vCPUs (AMD EPYC, Intel Xeon).", "single points in HSE06, DD-PBE0, HISS, with the search for lower states, in our DFT code, 2 runs (162 atoms): 47 to 55 s each on one H100.", "HSE06 relaxation and single point, in our DFT code, 2 runs (162 atoms): 28 to 31 s each on one H100.", "r²SCAN force constants by finite differences, in our DFT code, 3 runs (162 atoms): 281 to 531 s each on 8 vCPUs (AMD EPYC, Intel Xeon).", "the molecule F₂ in each method, with its modes, in our DFT code (2 atoms): 209 s on 8 vCPUs (AMD EPYC 9755).", "the molecule O₂ in each method, in our DFT code (2 atoms): 66 s on one H200.", "rough r²SCAN relaxations of a search, in our DFT code (162 atoms): 48 s on 8 vCPUs (AMD EPYC).", "single points in HSE06, DD-PBE0, HISS, with the search for lower states, in our DFT code (162 atoms): 60 s on one H200.", "HSE06 relaxation and single point, in our DFT code (162 atoms): 27 s on one H200.", "single points in r²SCAN, HSE06, DD-PBE0, HISS, with the search for lower states, in our DFT code (162 atoms): 116 s on one H200.", "single points in HSE06, with the search for lower states, in our DFT code (162 atoms): 39 s on one H200."]}